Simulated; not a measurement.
{"formula": "ZnGa2Te4", "space_group": "I-4", "property": "point defect", "of": {"defect": "Mg on Ga's site", "site": ["Ga", "2c", 0, 0.5, 0.25]}, "method": {"name": "HSE06 supercell at one k-point, with the atoms held where r²SCAN+rVV10 left them after a search in PBEsol, and corrected for its size", "program": "VASP 6.6.1, with our DFT code for the band gap and the permittivities, and pydefect 0.10.1 for the correction"}, "notes": ["Only the nearest neighbours are listed, so longer bonds may be left out.", "A shallow level's depth isn't the hybrid's own, since the model takes its mass and permittivity from the study in r²SCAN.", "The remaining notes are on the crystal's structure and ground state.", "The gap in r²SCAN+rVV10 is typically 20 to 30% too narrow, by our tests.", "With spin–orbit coupling a gap in r²SCAN+rVV10 is usually too narrow, so it needn't be nearer the real one than the gap without."], "caution": "Some of these results are doubtful; see the notes after them.", "values": {"host_band_gap_eV": 1.8, "stable_charges": [0, -1], "transition_levels": [{"charges": "0/-1", "above_valence_band_eV": 0.05, "below_conduction_band_eV": 1.76, "kind": "shallow acceptor"}]}, "structure": {"cell": {"a": 5.971, "c": 11.811}, "sites": [["Zn", "2a", 0, 0, 0], ["Ga", "2b", 0, 0, 0.5], ["Ga", "2c", 0, 0.5, 0.25], ["Te", "8g", 0.2327, 0.2645, 0.6335]], "relaxed_in": "r²SCAN+rVV10", "starting_structure": "a calculated one from the Materials Project"}, "ground_state": {"method": "r²SCAN+rVV10", "program": "our DFT code", "energy_above_hull_meV_per_atom": 0, "magnetic_order": "none"}, "notes_on_the_results": {"notes": ["Charges from +1 to −1 were calculated, in a supercell of 56 atoms whose images lie 11.9 Å apart. There, at one mean-value k-point, away from Γ, VASP relaxed nine defect structures with PBEsol, and then, with r²SCAN+rVV10, the best at each charge that the defect held. A relaxation stops, often at its first step in the second functional, once it is predicted to gain under 4 meV more in the first or 8 meV in the second, and that gain is counted. One that runs out of steps may have up to 50 meV left. The size correction (after Kumagai and Oba) uses a static permittivity of 11.4 to 11.9 by axis. Of two sites it is on the one that is lowest at a charge of −1, by 0.05 eV in PBEsol. Its other charges were started only there, and on another site its levels may differ.", "VASP then ran HSE06 on two of the defect's structures and on the perfect cell, with the atoms held. Those are the states that were stable in r²SCAN or might become so, and the hybrid hasn't tested any other charge. The valence-band top is the perfect cell's highest level, moved by r²SCAN's step from its k-point to the true top, and the gap of 1.8 eV is HSE06's by our DFT code. These values leave out spin–orbit coupling, which narrows the ground state's gap by 0.27 eV.", "As the Fermi level rises through the gap, the defect's charge goes from 0 to −1. (0/−1) is shallow: no deeper state of its hole was found, and a hydrogen-like model with a calculated band mass of 0.46 free-electron masses binds it by roughly 0.046 eV. No positive state was found to be stable in the gap.", "Counting from the valence-band top, the study from r²SCAN+rVV10's energies, in the same gap, has (0/−1) shallow, about 0.046 eV from the valence-band top by a hydrogen-like model.", "At a charge of −1, it has 4 Te at 2.76 Å, where Ga had 4 Te at 2.63 Å.", "In HSE06 some of the charge is in a band at a charge of 0, so that state is left out.", "These further numbers aren't settled. A state at a charge of 0 isn't counted, since some of the charge is in a band. If it is counted, then by HSE06's own states, at 0 and −1, (0/−1) lies 0.13 eV above the valence-band top. The energy of so spread a hole depends on the cell. At its one k-point, the perfect crystal's highest filled level lies 0.14 eV below the valence-band top, and the hole gains up to 0.08 eV by exchange with itself."], "on_the_method": {"known_error": "Only two deep acceptors' levels were checked, which were 0.06 and 0.13 eV deeper than measured."}}, "run_times": {"this_property": ["Our DFT code, r²SCAN single point, 2 runs (7 atoms): 6 s (4×4×4 k-mesh) and 13 s (200 k-points) on 4 vCPUs.", "Our DFT code, r²SCAN single point with band energies, 2 runs (7 atoms, 4×4×4 k-mesh): 8 s (bands at 27 k-points) and 18 s (bands at 62 k-points) on 4 vCPUs.", "Our DFT code, HSE06 single point with band energies (7 atoms, 75 k-points, bands at 4 k-points): 1.8 min on 16 vCPUs (AMD EPYC).", "Our DFT code, r²SCAN single point with band energies (7 atoms, 5×5×5 k-mesh, bands at 4 k-points): 9 s on 4 vCPUs (AMD EPYC).", "Our DFT code, r²SCAN DFPT Γ-point phonons, permittivity and Born charges with their ground state (7 atoms, 75 k-points, 7×7×7 k-mesh for the density and further k-points of its own for the field's response): 65 s on 16 vCPUs (AMD EPYC).", "pydefect, finite-size charge corrections, 9 runs: 2 to 3 s each on 4 vCPUs, summing to 19 s.", "Its runs, timed or not, include those on the perfect crystal, and the semilocal search for the defect's structures."]}}